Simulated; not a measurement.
{"formula": "K2BeO2", "space_group": "P2_1/c", "property": "lattice thermal conductivity", "of": {"temperature_K": 300}, "method": {"name": "the phonons' Boltzmann equation with three-phonon, four-phonon and isotope scattering, and wave-like tunnelling between branches, on forces from r²SCAN", "program": "The DFT code, phono3py 4.13 and FourPhonon 1.3, with our own scripts for the force constants", "known_error": "In our test of r²SCAN near 300 K on 7 crystals with such strongly damped phonons, it was typically a factor of 1.4 from the measured value, and mostly too low."}, "notes": ["The crystal is taken as perfectly ordered, and any mixing of its elements on one kind of site, as in a solid solution, would usually lower the conductivity, and greatly if their masses differ widely.", "The conductivity is a mean over directions, for the perfect lattice as it is at 0 K, whether or not that survives to this temperature.", "The force constants were fitted to the forces in 70 randomly displaced supercells, with Born charges found by perturbation theory with r²SCAN.", "The strongest bonds set the cubic forces' share, which says little of a loosely held atom.", "The carriers' medians are weighted by the heat that each mode carries, and that of the free path needn't be the product of the other two. These medians follow whichever modes still carry the heat, so more scattering can raise them.", "Branches are counted from the lowest at each wavevector.", "The phonons' mesh has 315 wavevectors, and a listed mode's share of the heat is that of all its equivalent wavevectors together. The modes nearest Γ also stand for the longer waves that the mesh misses, so their shares, and those of the lowest frequencies, depend on the mesh. The four-phonon rates are sampled at random, so the lifetime and share of a mode that is scattered mostly that way can be far off.", "Tunnelling between branches is in the conductivity, and is left out of the shares of the heat and of the medians.", "An element's sites are numbered in the order in which the structure lists them.", "Wavevectors q are in the reciprocal axes of the conventional cell.", "The remaining notes are on the crystal's structure and ground state.", "The gap in r²SCAN is typically 20 to 30% too narrow, by our tests."], "caution": "Some of these results are doubtful; see the notes after them.", "values": {"conductivity_W_per_m_K": 1.0, "conductivity_by_axis_W_per_m_K": {"a": 1.2, "b": 0.89, "c": 1.1}, "principal_conductivities_W_per_m_K": [0.89, 0.91, 1.2], "isotopically_pure_conductivity_W_per_m_K": 1.0, "conductivity_in_100_nm_grains_W_per_m_K": 0.96, "conductivity_by_axis_within_one_100_nm_grain_W_per_m_K": {"a": 1.2, "b": 0.85, "c": 1.1}, "frequency_below_which_heat_is_carried_in_100_nm_grains_cm-1": {"50%": 53, "90%": 194}, "percent_of_heat_by_the_lowest_three_branches_in_100_nm_grains": 60, "lattice_thermal_diffusivity_mm2_per_s": 0.5, "isochoric_heat_capacity_MJ_per_m3_K": 2.02, "heat_carriers": {"median_free_path_nm": 3.6, "median_speed_km_per_s": 2.2, "median_lifetime_ps": 1.6, "percent_of_heat_capacity_that_carries_half_the_heat": 1.3}, "frequency_below_which_heat_is_carried_cm-1": {"50%": 50, "90%": 184}, "percent_of_heat_by_frequency_cm-1": {"0 to 25": 16, "25 to 50": 34, "50 to 75": 18, "75 to 100": 7, "100 to 125": 6, "125 to 150": 6, "150 to 175": 3, "175 to 200": 2, "200 to 225": 2, "225 to 250": 2, "over 250": 4}, "percent_of_heat_by_branch": {"1": 21, "2": 22, "3": 20, "4": 3, "5": 3, "6": 1, "7 to 60": 29}, "modes_that_carry_the_most_heat": [{"branch": 3, "at": "q = (0, 0, 1/5)", "equivalent_wavevectors": 2, "frequency_cm-1": 40, "speed_km_per_s": 4.6, "lifetime_ps": 5.3, "percent_of_heat": 3.4}, {"branch": 3, "at": "q = (0, 1/9, 0)", "equivalent_wavevectors": 2, "frequency_cm-1": 29, "speed_km_per_s": 4.3, "lifetime_ps": 7.1, "percent_of_heat": 3.0}, {"branch": 2, "at": "q = (0, 1/9, 0)", "equivalent_wavevectors": 2, "frequency_cm-1": 20, "speed_km_per_s": 3.1, "lifetime_ps": 11, "percent_of_heat": 2.3}, {"branch": 3, "at": "q = (0, 1/9, 1/5)", "equivalent_wavevectors": 4, "frequency_cm-1": 53, "speed_km_per_s": 4.6, "lifetime_ps": 2.3, "percent_of_heat": 2.3}, {"branch": 3, "at": "q = (1/7, 0, −2/7)", "equivalent_wavevectors": 2, "frequency_cm-1": 44, "speed_km_per_s": 4.7, "lifetime_ps": 3.3, "percent_of_heat": 2.1}, {"branch": 2, "at": "q = (0, 0, 1/5)", "equivalent_wavevectors": 2, "frequency_cm-1": 25, "speed_km_per_s": 2.9, "lifetime_ps": 7.8, "percent_of_heat": 1.9}, {"branch": 2, "at": "q = (1/7, 1/9, −3/35)", "equivalent_wavevectors": 4, "frequency_cm-1": 26, "speed_km_per_s": 2.9, "lifetime_ps": 4.8, "percent_of_heat": 1.8}, {"branch": 3, "at": "q = (1/7, 0, −3/35)", "equivalent_wavevectors": 2, "frequency_cm-1": 35, "speed_km_per_s": 4.7, "lifetime_ps": 3.1, "percent_of_heat": 1.7}], "heat_capacity_weighted_anharmonic_linewidth_percent_of_frequency": 7.2, "cubic_forces_at_classical_thermal_displacements_percent_of_harmonic": 19, "four_phonon_percent_of_heat_carrying_phonons_scattering": 25, "tunnelling_percent_of_conductivity": 44}, "structure": {"cell": {"a": 7.078, "b": 5.706, "c": 10.61, "beta": 132.14}, "sites": [["K", "4e", 0.1607, 0.0624, 0.2573], ["K", "4e", 0.2504, 0.6603, 0.1107], ["Be", "4e", 0.3998, 0.084, 0.0243], ["O", "4e", 0.2499, 0.2029, 0.058], ["O", "4e", 0.3265, 0.6392, 0.4088]], "relaxed_in": "r²SCAN", "starting_structure": "a calculated one from the Materials Project"}, "ground_state": {"method": "r²SCAN", "program": "dft", "energy_above_hull_meV_per_atom": 1, "magnetic_order": "none"}, "notes_on_the_results": {"notes": ["The direction of the lowest principal value lies along b.", "The conductivity would be 20% higher without four-phonon scattering, and unchanged in the relaxation-time approximation.", "Our own correction for the longest sound waves, which phono3py's mesh samples poorly, gives 8% of the conductivity.", "The grains' walls are taken to scatter every phonon. The conductivity in grains includes 0.44 W/(m K) of tunnelling, which was calculated again with the walls' scattering added to the modes' widths. The values by axis within one grain include tunnelling.", "Tunnelling isn't calculated again for the mean values without four-phonon scattering and with one isotope of each element, but is held at 0.44 W/(m K).", "By the fitted force constants, the lowest optical mode at Γ is 62 cm⁻¹, moving the atoms mostly along a, with 50% of its kinetic energy on K (46% on K1) and 42% on O (21% on O1 and 21% on O2); and the lowest mode of the waves that double the cell, at q = (0, 1/2, 0), is 34 cm⁻¹, with 64% of its kinetic energy on K (43% on K1 and 21% on K2) and 30% on O (16% on O1 and 14% on O2). Under 40 cm⁻¹ the fit can be off by tens of cm⁻¹, and can hide a weak instability. A mode can be low because its atoms are heavy, so these shares needn't show which atom is held most loosely.", "At 300 K its phonons are strongly damped. Heat then also shifts their frequencies, which is left out, and can change the value by a third or more.", "A separate calculation of its harmonic spectrum, by frozen waves, found no imaginary mode at its own wavevectors.", "The remaining notes are on the crystal's structure and ground state.", "Learned potentials relaxed some other structures of this formula and put them higher, and DFT didn't calculate them, so one may still be lower."]}, "run_times": {"this_property": ["Drawing of randomly displaced supercells: 2 s on 4 vCPUs (Intel Xeon).", "r²SCAN single point, 62 runs: from 8 s (100 atoms, 2 k-points) to 31 s (80 atoms, 2×2×2 k-mesh) on 16 vCPUs, summing to 13 min.", "r²SCAN single point, 12 runs: from 15 s to 19 s (both of those: 60 atoms, 4 k-points) on 4 vCPUs (AMD EPYC), summing to 3.2 min.", "r²SCAN DFPT permittivity and Born charges with their ground state (20 atoms, 36 k-points, further k-points of its own for the field's response): 18 s on 16 vCPUs (AMD EPYC).", "phono3py and FourPhonon, phonon Boltzmann transport with three-phonon scattering and randomly sampled four-phonon processes, after a fit of force constants to given forces (20 atoms, 315 three-phonon q-points): 3.4 min on 16 vCPUs (AMD EPYC).", "Together these used 4.7 vCPU-hours."]}}